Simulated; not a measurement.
{"formula": "Cs2PoI6", "space_group": "Fm-3m", "property": "phonon spectrum", "method": {"name": "harmonic phonons by finite displacements in r²SCAN+rVV10", "program": "Our DFT code for the forces and phonopy 4.13 for the interpolation, with our own scripts for the force constants and sums", "known_error": "In our tests of r²SCAN on insulators without moments, the highest optical frequency at Γ, without any longitudinal shift, was typically 1.3% from the measured one (91 crystals) and the entropy at 298 K 1.2% (62), with nine in ten within about 6 and 4%, but one soft polar mode was 30% too low."}, "notes": ["The force constants are from frozen waves at 3 distinct wavevectors, on a superlattice that is at least 16 Å across.", "The LO–TO splitting is from Born charges and ε∞ found by perturbation theory in our DFT code with r²SCAN.", "The optical frequencies at Γ are without the shift of the longitudinal modes.", "The sums over the modes are given whether or not the crystal survives to each temperature, and leave out anharmonicity and thermal expansion.", "An instability between the calculated wavevectors could be missed, as could a weak one to a uniform strain.", "The Debye temperature is that of a Debye spectrum with the same mean frequency, and can lie far from the usual one, which rests on the sound waves.", "The dispersion's lines are in the reciprocal axes of the conventional cell, and run from Γ up to the wave that doubles the primitive cell. A point with * is interpolated, which is least sure for the lowest branches, and can make a real mode imaginary. At ζ = 0 the longitudinal modes have their shift for that direction.", "The vibrations are calculated without spin–orbit coupling, which can shift them with such heavy atoms.", "The remaining notes are on the crystal's structure and ground state.", "Nearly all the compounds of Po from which the hull is built are copies of like elements' compounds, so a missing competing phase is likelier than usual.", "Without spin–orbit coupling, the gap in r²SCAN+rVV10 of a compound of Pb, Bi or Po can be far wider than the real one, as it is in PbTe and Bi₂Te₃.", "With spin–orbit coupling a gap in r²SCAN+rVV10 is usually too narrow, so it needn't be nearer the real one than the gap without."], "caution": "Some of these results are doubtful; see the notes after them.", "structure": {"cell": {"a": 11.786}, "sites": [["Cs", "8c", 0.25, 0.25, 0.25], ["Po", "4a", 0, 0, 0], ["I", "24e", 0.2542, 0, 0]], "relaxed_in": "r²SCAN+rVV10", "starting_structure": "a calculated one from the Materials Cloud three-dimensional crystals database, as copied in the data set Massive Atomic Diversity"}, "values": {"has_imaginary_modes": null, "highest_frequency_cm-1": 160, "optical_frequencies_at_gamma_cm-1": [9, 9, 9, 36, 36, 36, 39, 39, 39, 44, 44, 44, 65, 65, 65, 65, 65, 65, 112, 112, 130, 142, 142, 142], "highest_longitudinal_frequency_at_gamma_cm-1": 159, "frequencies_at_zone_boundary_cm-1": {"X": [11, 28, 28, 31, 31, 36, 37, 37, 41, 43, 43, 45, 48, 48, 49, 54, 54, 59, 62, 62, 65, 113, 121, 125, 137, 139, 139], "L": [18, 18, 25, 25, 28, 37, 37, 37, 37, 39, 39, 42, 44, 50, 50, 59, 59, 60, 60, 60, 68, 116, 116, 126, 129, 129, 160]}, "dispersion_cm-1": {"(ζ, 0, 0)": {"ζ = 0": [0, 0, 0, 9, 9, 9, 36, 36, 36, 39, 39, 44, 44, 44, 46, 65, 65, 65, 65, 65, 66, 112, 112, 130, 142, 142, 159], "ζ = 1/2*": [10, 17, 17, 25, 25, 27, 36, 36, 36, 39, 39, 45, 46, 46, 46, 61, 61, 62, 64, 64, 65, 113, 116, 127, 140, 140, 149], "ζ = 1": [11, 28, 28, 31, 31, 36, 37, 37, 41, 43, 43, 45, 48, 48, 49, 54, 54, 59, 62, 62, 65, 113, 121, 125, 137, 139, 139]}, "(ζ, ζ, 0)": {"ζ = 0": [0, 0, 0, 9, 9, 9, 36, 36, 36, 39, 39, 44, 44, 44, 46, 65, 65, 65, 65, 65, 66, 112, 112, 130, 142, 142, 159], "ζ = 1/2*": [18, 23, 24, 25, 27, 35, 35, 38, 39, 39, 40, 43, 44, 46, 51, 58, 60, 61, 61, 63, 65, 114, 117, 126, 129, 139, 154], "ζ = 1": [11, 28, 28, 31, 31, 36, 37, 37, 41, 43, 43, 45, 48, 48, 49, 54, 54, 59, 62, 62, 65, 113, 121, 125, 137, 139, 139]}, "(ζ, ζ, ζ)": {"ζ = 0": [0, 0, 0, 9, 9, 9, 36, 36, 36, 39, 39, 44, 44, 44, 46, 65, 65, 65, 65, 65, 66, 112, 112, 130, 142, 142, 159], "ζ = 1/4*": [12, 12, 19, 19, 19, 27, 36, 36, 37, 39, 39, 42, 46, 47, 47, 62, 62, 63, 63, 63, 67, 114, 114, 128, 136, 136, 160], "ζ = 1/2": [18, 18, 25, 25, 28, 37, 37, 37, 37, 39, 39, 42, 44, 50, 50, 59, 59, 60, 60, 60, 68, 116, 116, 126, 129, 129, 160]}}, "density_of_states": {"bin_width_cm-1": 10, "percent_of_modes": [0, 5, 11, 20, 17, 9, 14, 0, 0, 0, 0, 7, 4, 7, 2, 2, 0]}, "mean_frequency_cm-1": 62, "mean_frequency_by_element_cm-1": {"Cs": 38, "Po": 96, "I": 64}, "debye_temperature_of_the_mean_frequency_K": 119, "widest_gap_cm-1": 44, "branch_groups": [{"branches": 21, "range_cm-1": [0, 68], "kinetic_energy_percent": {"I": 65, "Cs": 28}}, {"branches": 6, "range_cm-1": [112, 160], "kinetic_energy_percent": {"I": 72, "Po": 27}}], "zero_point_energy_meV_per_atom": 11.5, "vibrational_free_energy_meV_per_atom": {"50 K": 7, "100 K": -7, "200 K": -51, "298 K": -107, "600 K": -325, "1000 K": -673}, "vibrational_entropy_J_per_K_mol_atoms": {"50 K": 18.9, "100 K": 33.5, "200 K": 50.0, "298 K": 59.8, "600 K": 77.2, "1000 K": 89.9}, "isochoric_heat_capacity_J_per_K_mol_atoms": {"50 K": 18.9, "100 K": 22.9, "200 K": 24.4, "298 K": 24.7, "600 K": 24.9, "1000 K": 24.9}, "isochoric_specific_heat_at_298_K_J_per_g_K": 0.18, "mean_on_site_force_constant_N_per_m": {"Cs": 12, "Po": 145, "I": 41}, "rms_displacement_along_one_axis_at_298_K_Å": null, "rms_displacement_along_one_axis_at_0_K_Å": null}, "ground_state": {"method": "r²SCAN+rVV10", "program": "our DFT code", "energy_above_hull_meV_per_atom": 0, "magnetic_order": "none"}, "repeats": [{"of": "harmonic phonons", "report": ["Where the record gives no value, any figure that this repeat has for it isn't a value either.", "VASP repeated the harmonic phonons with r²SCAN+rVV10, on our DFT code's structure, at all its wavevectors. The Born charges and ε∞ are our DFT code's.", "Stability of the harmonic phonons in r²SCAN+rVV10: no mode is imaginary at the wavevectors that were calculated, and the interpolation finds none between them, though it can miss a weak instability to a uniform strain.", "At Γ the optical modes are at 9 (×3), 36 (×3), 39 (×3), 44 (×3), 65 (×3), 65 (×3), 112 (×2), 130 and 142 (×3) cm⁻¹. That is without the field of a longitudinal wave, with which the highest is 159 cm⁻¹. The whole spectrum's top is 160 cm⁻¹.", "On the zone's boundary, where a wave doubles the cell, the lowest mode at each point is 11 cm⁻¹ at X and 18 cm⁻¹ at L. The softest has 100% of its kinetic energy on I, and moves the atoms mostly across the wavevector. I moves furthest.", "Branches, with each element's share of their kinetic energy: 21 from 0 to 68 cm⁻¹ (65% I, 28% Cs); 6 from 112 to 160 cm⁻¹ (72% I, 27% Po). The gap between them is 44 cm⁻¹ wide, and the frequency of its upper edge is 1.65 times that of its lower edge.", "The mean frequency is 62 cm⁻¹. By element it is 39 for Cs, 96 for Po and 64 for I. At 298 K the root-mean-square displacement along one axis is 0.217 Å for Cs, 0.143 Å for Po and 0.213 Å for I. No displacement here counts as a value, and each may be far off, since they rest on a mode that is too near zero beside the calculation's noise.", "The zero-point energy is 11.5 meV per atom, and the vibrational free energy, with it, is −107 meV per atom at 298 K, −324 at 600 K and −672 at 1000 K. At 298 K the entropy is 59.8 and the heat capacity at constant volume 24.7 J/(K·mol of atoms), which is 99% of 3R. These leave out anharmonicity and thermal expansion.", "For this check both codes moved the atoms by about 0.025 Å, and not the first run's 0.003, so our test by energy that the electrons kept their state is looser. VASP's energy at rest isn't tested, since the codes' energies can't be compared.", "VASP repeated the forces on our DFT code's structure."], "run_times": {"this_calculation": ["Our DFT code, r²SCAN+rVV10 single point, 11 runs: from 92 s (9 atoms, 4×4×4 k-mesh) to 3.3 min (18 atoms, 32 k-points) on 16 vCPUs (AMD EPYC), summing to 26 min.", "phonopy, phonon spectrum and thermal properties from given force constants (9 atoms): 2 s on 4 vCPUs (AMD EPYC)."]}}], "notes_on_the_results": {"notes": ["The zone's boundary is listed only where a wave doubles the cell. The softest mode there has 100% of its kinetic energy on I, and moves the atoms mostly across the wavevector. I moves furthest.", "A mode at Γ or on the zone's boundary is too soft, beside the calculation's noise, to be sure of its frequency or that it's real, so the displacements are unsettled and may be far off, and the sums at 50 to 200 K are less sure than the rest."]}, "run_times": {"this_property": ["Our DFT code, r²SCAN+rVV10 single point (9 atoms, 4×4×4 k-mesh): 40 s on 4 vCPUs (AMD EPYC).", "Our DFT code, r²SCAN+rVV10 single point, 11 runs: from 96 s (9 atoms, 4×4×4 k-mesh) to 3.3 min (18 atoms, 32 k-points) on 16 vCPUs, summing to 27 min.", "Our DFT code, r²SCAN DFPT permittivity and Born charges with their ground state (9 atoms, 4×4×4 k-mesh, 6×6×6 k-mesh for the field's response in a reduced basis): 2.9 min on 16 vCPUs (AMD EPYC).", "phonopy, phonon spectrum and thermal properties from given force constants (9 atoms): 2 s on 4 vCPUs (AMD EPYC).", "phonopy, phonon density of states from given force constants (9 atoms): 1 s on 4 vCPUs (AMD EPYC).", "phonopy, phonon dispersion from given force constants (9 atoms): 2 s on 4 vCPUs (AMD EPYC).", "Together these used 8.1 vCPU-hours."]}}